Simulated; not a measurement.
{"formula": "CaMg2Cu4", "space_group": "I4/mmm", "property": "electric field gradients and quadrupole couplings", "method": {"name": "r²SCAN", "program": "dft", "known_error": "In our tests on 74 crystals, 83 quadrupole couplings of various elements lay typically 10% from the measured ones, and within 25% four times in five, though small ones can be far off."}, "notes": ["The gradients are for atoms at rest. Vzz is the tensor's principal value of largest size. A coupling is the size of eQVzz/h, for the isotope's tabulated quadrupole moment Q (Stone, IAEA, INDC(NDS)-0833, 2021)."], "caution": "Some of these results are doubtful; see the notes after them.", "structure": {"cell": {"a": 6.599, "c": 5.407}, "sites": [["Ca", "2a", 0, 0, 0], ["Mg", "4d", 0, 0.5, 0.25], ["Cu", "8h", 0.3159, 0.3159, 0]], "relaxed_in": "r²SCAN", "starting_structure": "a calculated one from the Alexandria database"}, "values": {"sites": {"Ca": {"Vzz_1e21_V_per_m2": -0.43, "asymmetry": 0.0, "isotope": "43Ca", "quadrupole_coupling_size_MHz": 0.428, "highest_NQR_line_MHz": 0.092}, "Mg": {"Vzz_1e21_V_per_m2": -0.07, "asymmetry": 0.0, "isotope": "25Mg", "quadrupole_coupling_size_MHz": 0.324, "highest_NQR_line_MHz": 0.097}, "Cu": {"Vzz_1e21_V_per_m2": -2.03, "asymmetry": 0.5, "Vzz_axis": "at right angles to c", "isotope": "63Cu", "quadrupole_coupling_size_MHz": 10.8, "highest_NQR_line_MHz": 5.62}}}, "ground_state": {"method": "r²SCAN", "program": "dft", "energy_above_hull_meV_per_atom": 71, "magnetic_order": "none"}, "notes_on_the_results": {"notes": ["By Löwdin's projections, Cu's d orbitals hold 9.83 electrons, and dxy + dx²−y² − (dxz + dyz)/2 − dz² is +0.01, with z along the axis of Vzz. These counts move charge from anions to cations, so they compare only between sites with like neighbours, and to about 0.03 electron. A positive imbalance makes Vzz more positive, but uneven p orbitals, which aren't counted, often outweigh it.", "At Ca and Mg, a coarser mesh of k-points may change the gradient by up to a quarter, or by 0.04 × 10²¹ V/m² where it is small.", "The remaining notes are on the crystal's structure and ground state.", "Another structure of this formula, one from Alexandria in space group I4/mcm, lies 20 meV per atom below the crystal."]}, "run_times": {"this_property": ["r²SCAN single point with electric field gradients (7 atoms, 15×15×15 k-mesh): 8 s on 16 vCPUs (AMD EPYC).", "r²SCAN single point with electric field gradients (7 atoms, 12×12×12 k-mesh): 46 s on 4 vCPUs (Intel Xeon).", "r²SCAN single point (7 atoms, 9×9×9 k-mesh): 32 s on 4 vCPUs (Intel Xeon).", "Together these used 7.3 vCPU-minutes."]}}